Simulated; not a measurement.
{"formula": "CuTi3Sn2(PO4)6", "space_group": "P1", "property": "Mössbauer parameters", "of": {"nucleus": "119Sn"}, "method": {"name": "r²SCAN", "program": "dft", "known_error": "In our tests its isomer shifts missed 27 measured ones by 0.12 mm/s on average, and its splittings were typically a quarter off, and too large for tin(II)."}, "notes": ["The parameters are for atoms at rest. Velocities are for the γ ray of 23.87 keV. They are calculated without the U, on the structure and in the magnetic order that r²SCAN+U gave. The splitting has the sign of eQVzz, for the excited level's tabulated quadrupole moment Q of −132 mb (Stone, IAEA, INDC(NDS)-0833, 2021). A site's number counts its element's sites in the structure's order.", "The hyperfine field rests on the calculated magnetic order, leaves out its orbital and dipolar parts, and isn't given as a value. At Sb in Pd₂MnSb it was 15% too large (Phys. Rev. C 13, OSTI 7362589).", "The isomer shift is against CaSnO₃ or SnO₂, from the density at the nucleus by a straight line that is fitted to the measured shifts of 27 sites. How well it ranks similar crystals hasn't been tested.", "Spin–orbit coupling is left out, which can move the gradients at and beside Sn. In our tests it moved some heavy elements' by next to nothing, and Bi's in Bi₂Se₃ by over half.", "The gradients are those of the magnetic state, whose order, uneven filling of the orbitals or slight distortion can give a site a gradient or an asymmetry that the structure's symmetry forbids.", "The remaining notes are on the crystal's structure and ground state.", "In our tests on ten oxides and oxychlorides of divalent Cu, the gap in r²SCAN with a U missed measured ones by 0.4 eV on average, and was from 1.0 too narrow to 0.4 too wide.", "r²SCAN+U can choose the wrong magnetic order, or give one to a crystal that really has none.", "With a U, an order of the d orbitals can distort a crystal far more than it really does."], "caution": "The crystal's structure or ground state is in some doubt; see the notes after the results.", "values": {"sites": {"Sn1": {"isomer_shift_mm_per_s": 3.46, "quadrupole_splitting_mm_per_s": 2.07, "Vzz_1e21_V_per_m2": -24.8, "asymmetry": 0.24, "Vzz_axis": "at 43° to its shortest bond (to O)", "contact_hyperfine_field_T": null}, "Sn2": {"isomer_shift_mm_per_s": 3.99, "quadrupole_splitting_mm_per_s": 1.72, "Vzz_1e21_V_per_m2": -20.7, "asymmetry": 0.09, "Vzz_axis": "at 39° to its shortest bond (to O)", "contact_hyperfine_field_T": null}}, "mean_isomer_shift_mm_per_s": 3.73}, "structure": {"cell": {"a": 8.285, "b": 8.362, "c": 9.075, "alpha": 62.86, "beta": 63.93, "gamma": 60.35}, "sites": [["Cu", "1a", 0, 0, 0], ["Ti", "1a", 0.3234, 0.3017, 0.0754], ["Ti", "1a", 0.5316, 0.5096, 0.4563], ["Ti", "1a", 0.8351, 0.8094, 0.5497], ["Sn", "1a", 0.1453, 0.1265, 0.6], ["Sn", "1a", 0.708, 0.6644, 0.9674], ["P", "1a", 0.1435, 0.4104, 0.7645], ["P", "1a", 0.2131, 0.905, 0.2625], ["P", "1a", 0.4363, 0.685, 0.7637], ["P", "1a", 0.6395, 0.2029, 0.2625], ["P", "1a", 0.7064, 0.1154, 0.7745], ["P", "1a", 0.9276, 0.6151, 0.2586], ["O", "1a", 0.047, 0.8838, 0.4348], ["O", "1a", 0.1322, 0.4662, 0.2142], ["O", "1a", 0.1558, 0.4138, 0.9253], ["O", "1a", 0.157, 0.2115, 0.7852], ["O", "1a", 0.1867, 0.872, 0.1253], ["O", "1a", 0.2137, 0.1064, 0.2112], ["O", "1a", 0.2369, 0.8493, 0.7831], ["O", "1a", 0.2911, 0.4734, 0.6021], ["O", "1a", 0.4033, 0.7537, 0.3046], ["O", "1a", 0.4376, 0.5051, 0.9195], ["O", "1a", 0.4921, 0.19, 0.2134], ["O", "1a", 0.4986, 0.6486, 0.5935], ["O", "1a", 0.5273, 0.1332, 0.9269], ["O", "1a", 0.5442, 0.3838, 0.318], ["O", "1a", 0.5892, 0.7533, 0.7483], ["O", "1a", 0.6713, 0.2672, 0.6057], ["O", "1a", 0.6723, 0.0254, 0.4282], ["O", "1a", 0.7797, 0.9147, 0.7508], ["O", "1a", 0.7813, 0.5222, 0.3161], ["O", "1a", 0.8225, 0.2057, 0.1195], ["O", "1a", 0.8725, 0.1241, 0.8056], ["O", "1a", 0.8852, 0.7961, 0.1095], ["O", "1a", 0.9086, 0.6545, 0.4199], ["O", "1a", 0.9402, 0.5635, 0.7427]], "relaxed_in": "r²SCAN+U (U = 3 eV on Cu and 1.4 eV on Ti)", "starting_structure": "a calculated one from the Materials Project"}, "ground_state": {"method": "r²SCAN+U", "program": "dft", "energy_above_hull_meV_per_atom": 39, "magnetic_order": "ferromagnetic", "kind_of_order_is_decided_in_this_method": false}, "notes_on_the_results": {"notes": ["At Sn1 the calculation gives a contact hyperfine field of +0.2 T, counted as positive along the crystal's net spin moment.", "At Sn2 the calculation gives a contact hyperfine field of +0.6 T, counted as positive along the crystal's net spin moment.", "By Löwdin's projections, Sn1's valence shell holds 1.80 s and 1.16 p electrons, of which the p orbital along the axis of Vzz holds 0.58 electrons, and the two across it 0.29 each on average; Sn2's valence shell holds 1.87 s and 1.03 p electrons, of which the p orbital along the axis of Vzz holds 0.48 electrons, and the two across it 0.28 each on average. These counts move charge from anions to cations, so they compare only between sites with like neighbours, and to about 0.03 electron. In our tests such counts followed large changes of a gradient, but not always those of about 10%. In a few test crystals an s electron was worth about +3.6 mm/s of shift, and a p electron −0.4.", "The remaining notes are on the crystal's structure and ground state.", "The crystal's relaxation began in space group R3 with 36 atoms in the primitive cell, and didn't keep that symmetry.", "The lowest calculated mixture of competing phases rests on the fitted energy of Cu, with which that metal's compounds are usually off by 0.1 eV for each of its atoms, and seldom by over 0.3. Alloys and other metal-rich compounds of Cu are left out in r²SCAN+U, and one of them might lower the mixture.", "The magnetic order is undecided, since the lowest states are too close to rank with confidence. The spins lie 8.3 Å or more apart and hardly couple, so they would be paramagnetic at all but the lowest temperatures.", "The gap depends on the order: in r²SCAN+U and on the same k-points, another state, with opposed spins and no net moment, has a gap that is 0.05 eV wider.", "The electrons with a U may settle in several states, and this is the lowest that a search found in this cell."]}, "run_times": {"this_property": ["r²SCAN single point, 3 runs (36 atoms, spin-polarised): from 64 s (3×3×3 k-mesh) to 3.3 min (100 k-points) on 16 vCPUs (AMD EPYC), summing to 7.1 min.", "r²SCAN single point with electric field gradients (36 atoms, 100 k-points, spin-polarised): 2.2 min on 16 vCPUs (AMD EPYC).", "Together these used 2.5 vCPU-hours."]}}